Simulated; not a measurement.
{"formula": "Mg(OH)2", "space_group": "P-3m1", "property": "the elastic constants, and the bulk, shear and Young's moduli", "method": {"name": "small strains, starting from the crystal as relaxed in vdW-DF3-opt2", "program": "VASP 6.6.1", "run_in": "vdW-DF3-opt2", "as_run": ["VASP strained the relaxed crystal, in vdW-DF3-opt2."], "by_quantity": ["bulk modulus: vdW-DF3-opt2, Hill's mean"], "in_general": "The cell is strained slightly along each independent direction, its atoms are relaxed, and the elastic constants are read from the stresses, in the ground state's own method and magnetic order. The moduli are Hill's means for a dense polycrystal at 0 K. They say how a perfect crystal gives at first, and nothing of when it yields or breaks. Our DFT code, VASP or ABINIT gives the forces and stresses, and our own scripts fit the constants to them. Outside our DFT code they also relax the atoms, and they correct VASP's stress for its cutoff."}, "notes": ["VASP strained the relaxed crystal, in vdW-DF3-opt2."], "values": {"bulk_modulus_in_GPa": 54, "shear_modulus_in_GPa": 41, "Young's_modulus_in_GPa": 99}, "structure": {"cell": {"a": 3.158, "c": 4.646}, "sites": [["Mg", "1a", 0, 0, 0], ["O", "2d", "1/3", "2/3", 0.2239], ["H", "2d", "1/3", "2/3", 0.4332]], "relaxed_in": "vdW-DF3-opt2", "starting_structure": "a measured one from the Crystallography Open Database"}, "notes_on_the_results": {"notes": ["Elastic constants in GPa (atoms relaxed under strains of about 1%, x along a and y in the plane of a and b): C₁₁ = 163, C₁₂ = 46.0, C₁₃ = 13.9, C₃₃ = 69.3, C₄₄ = 28.1, C₁₄ = −1.6.", "A polycrystal, by Hill's mean: bulk modulus 54.3 GPa, shear modulus 41.2 GPa, Young's modulus 98.7 GPa, Poisson's ratio 0.20."]}, "run_times": {"this_calculation": ["The learned potential PET-OMat, finite-difference Hessian to precondition DFT's relaxation, 5 runs (5 atoms): 9 to 10 s each on 4 vCPUs (AMD EPYC), summing to 47 s.", "VASP, vdW-DF3-opt2 relaxation in a fixed cell for the elastic constants, 5 runs (5 atoms, 486 k-points): from 26 s (1 step) to 63 s (3 steps) on 16 vCPUs, summing to 3.9 min.", "Together these used 65 vCPU-minutes."]}}